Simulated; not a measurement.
{"formula": "Ag2S", "space_group": "P4/nmm", "property": "electric field gradients and quadrupole couplings", "method": {"name": "r²SCAN", "program": "dft", "known_error": "In our tests on 74 crystals, 83 quadrupole couplings of various elements lay typically 10% from the measured ones, and within 25% four times in five, though small ones can be far off."}, "notes": ["The gradients are for atoms at rest. Vzz is the tensor's principal value of largest size. A coupling is the size of eQVzz/h, for the isotope's tabulated quadrupole moment Q (Stone, IAEA, INDC(NDS)-0833, 2021).", "The remaining notes are on the crystal's structure and ground state.", "r²SCAN puts Cu's and Ag's filled d levels too high, so such a compound's gap is typically 0.6 to 1.1 eV too narrow, and can close."], "values": {"sites": {"Ag": {"Vzz_1e21_V_per_m2": -16.3, "asymmetry": 0.04}, "S": {"Vzz_1e21_V_per_m2": -1.41, "asymmetry": 0.0, "Vzz_axis": "along c", "isotope": "33S", "quadrupole_coupling_size_MHz": 2.37, "highest_NQR_line_MHz": 1.19}}}, "structure": {"origin_choice": 2, "cell": {"a": 5.816, "c": 4.005}, "sites": [["Ag", "4d", 0, 0, 0], ["S", "2c", 0.25, 0.25, 0.3277]], "relaxed_in": "r²SCAN", "starting_structure": "a calculated one from the Materials Project"}, "ground_state": {"method": "r²SCAN", "program": "dft", "energy_above_hull_meV_per_atom": 15, "magnetic_order": "none"}, "notes_on_the_results": {"notes": ["By Löwdin's projections, S's p orbital along the axis of Vzz holds 1.66 electrons, and the two across it 1.61 each on average. These counts move charge from anions to cations, so they compare only between sites with like neighbours, and to about 0.03 electron. In our tests an imbalance of under 0.2 electron followed the gradient poorly.", "The remaining notes are on the crystal's structure and ground state.", "The crystal's relaxation began in space group P2_1 with 6 atoms in the primitive cell, and ended within 0.03 Å of the higher symmetry of space group P4/nmm.", "The crystal lies 15 meV per atom above another structure of this formula, one from the Materials Project in space group Cmcm."]}, "run_times": {"this_property": ["r²SCAN single point with electric field gradients (6 atoms, 280 k-points): 20 s on 4 vCPUs (AMD EPYC).", "r²SCAN single point (6 atoms, 280 k-points): 22 s on 4 vCPUs (AMD EPYC).", "Together these used 2.8 vCPU-minutes."]}}